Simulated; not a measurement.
{"formula": "CrCl2F4", "space_group": "C2/m", "property": "relaxed structure and formation energy", "method": {"name": "r²SCAN+rVV10", "program": "dft", "known_error": "On crystals of molecules or chains in our tests, it missed measured formation enthalpies by 0.07 eV per atom and volumes by 3% on average; but in 131 F-rich crystals, r²SCAN+rVV10, mostly without a U, made every volume smaller than the measured one, by 6% on average. Its competing phases and elements may have used any of our builds. Put on one zero, their energies agreed within 0.13 meV per atom in nine of ten, but about one magnetic run in fifty ended in another state."}, "notes": ["DFT took every step of the relaxation. No distortion of lower symmetry was looked for, except any that an order of spins or orbitals brings, so the crystal may be unstable against one.", "The hull is built from a list of measured and predicted phases of these elements, in the same method. Most of those were relaxed by a learned potential and then loosely by DFT, which in a few left the potential's cell as it was.", "In our tests the cohesive energies of 22 transition metals missed by 0.4 eV per atom on average, and a compound carries its elements' errors in proportion.", "The states at the Fermi level are averaged over about 0.1 eV.", "A label such as F1 counts that element's sites, in the structure's order.", "Without a U, r²SCAN+rVV10 can turn an insulating oxide or halide with moments into a metal.", "r²SCAN+rVV10 can give a metal moments that are too large, or that the real one lacks, and can choose the wrong order."], "caution": "Some of these results are doubtful; see the notes after them.", "structure": {"cell": {"a": 9.371, "b": 2.983, "c": 8.416, "beta": 115.93}, "sites": [["Cr", "2a", 0, 0, 0], ["Cl", "4i", 0.3859, 0, 0.421], ["F", "4i", 0.0917, 0, 0.2368], ["F", "4i", 0.3702, 0, 0.9978]], "relaxed_in": "r²SCAN+rVV10", "before_relaxation": {"source": "a calculated one from the Alexandria database", "space_group": "P-1", "cell": {"a": 3.047, "b": 5.331, "c": 8.347, "alpha": 85.92, "beta": 87.58, "gamma": 89.37}, "sites": [["Cr", "1a", 0, 0, 0], ["Cl", "2i", 0.0077, 0.4252, 0.3944], ["F", "2i", 0.0222, 0.7451, 0.8615], ["F", "2i", 0.4924, 0.8432, 0.1182]]}}, "values": {"formation_energy_eV_per_atom": -1.96, "energy_above_hull_meV_per_atom": 52, "cohesive_energy_eV_per_atom": 3.38, "band_gap_eV": 0.0, "states_at_fermi_level_per_eV_per_atom": 0.47, "unenhanced_sommerfeld_coefficient_mJ_per_K2_per_mol_of_atoms": 1.1, "density_g_per_cm3": 3.12, "volume_Å3_per_atom": 15.11, "magnetic_order": "ferromagnetic", "kind_of_order_is_decided_in_this_method": false, "net_moment_μB_per_formula_unit": 2.43, "dimensions_of_bonding": 1, "is_polar": false, "nearest_neighbours_Å": {"Cr–F": 1.79, "Cl–Cl": 1.96}, "neighbours": {"Cr": "6 F (2 at 1.79 and 4 at 1.92 Å) [CrF₆ octahedron, angles 78 to 102°]", "Cl": "1 Cl at 1.96 Å", "F1": "1 Cr at 1.79 Å", "F2": "2 Cr at 1.92 Å (102° apart)"}, "shortest_distances_of_other_pairs_Å": {"Cr–Cr": 2.98}, "lowest_mixture_of_other_formulas": [{"formula": "CrF4", "space_group": "C2/c", "share_of_atoms": 0.714, "formation_energy_eV_per_atom": -2.734, "structure_is_from": "the Materials Project"}, {"formula": "Cl2", "space_group": "Cmce", "share_of_atoms": 0.286, "formation_energy_eV_per_atom": -0.207, "structure_is_from": "the Materials Project"}], "energy_above_that_mixture_meV_per_atom": 52}, "notes_on_the_results": {"notes": ["Another state ties with parallel spins, which are shown by convention.", "The crystal's relaxation began in space group P-1 with 7 atoms in the primitive cell, and ended within 0.03 Å of the higher symmetry of space group C2/m.", "Through its 6 F, Cr shares edges with 2 Cr. That count leaves out Cl.", "The strongest bonds, judged by their lengths, form chains and separate Cl₂ groups, and the shortest contact between those is Cl–F at 2.50 Å.", "The formation energy is relative to antiferromagnetic bcc Cr, Cl₂ molecules and F₂ molecules.", "No other structure of this formula was found to lie lower.", "The magnetic order is undecided, since the lowest states are too close to rank with confidence."]}, "run_times": {"relaxation_and_ground_state": ["The learned potential PET-OMat, first guess at the structure, which DFT may not use (7 atoms): 10 s on 4 vCPUs (Intel Xeon).", "r²SCAN+rVV10 single point, 4 runs (7 atoms): from 9 s (180 k-points, light settings) to 33 s (60 k-points, spin-polarised) on 4 vCPUs, summing to 68 s.", "r²SCAN+rVV10 single point, 47 runs (spin-polarised, light settings): from 4 s (7 atoms, 180 k-points) to 27 s (28 atoms, 60 k-points) on 16 vCPUs, summing to 6.4 min.", "r²SCAN+rVV10 relaxation, 19 runs (spin-polarised): from 8 s (7 atoms, 162 k-points, 3 steps) to 5.7 min (28 atoms, 240 k-points, 5 steps) on 16 vCPUs, summing to 25 min.", "r²SCAN+rVV10 single point with band energies (7 atoms, 960 k-points, bands at 1,112 k-points, spin-polarised): 21 s on 16 vCPUs (AMD EPYC).", "Together these used 8.4 vCPU-hours."]}}